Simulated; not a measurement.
{"formula": "InGaN2", "space_group": "I-42d", "property": "point defect", "of": {"defect": "Si on Ga's site"}, "method": {"name": "HSE06 supercell at one k-point, with the atoms held where r²SCAN left them after a search in PBEsol, and corrected for its size", "program": "VASP 6.6.1, with our DFT code for the band gap and the permittivities, and pydefect 0.10.1 for the correction", "known_error": "Twenty donors' levels were 0.13 eV from measured ones on average, but the eight deeper than 0.1 eV were 0.3 off and the worst 1.2."}, "notes": ["Charges from +1 to −1 were calculated, in a supercell of 64 atoms whose images lie 9.5 Å apart. There, at one mean-value k-point, away from Γ, VASP relaxed ten defect structures with PBEsol, and then, with r²SCAN, the best at each charge that the defect held. A relaxation stops, often at its first step in the second functional, once it is predicted to gain under 4 meV more in the first or 8 meV in the second, and that gain is counted. One that runs out of steps may have up to 50 meV left. The size correction (after Kumagai and Oba) uses a static permittivity of 12.0 to 12.3 by axis.", "Only the nearest neighbours are listed, so longer bonds may be left out.", "A shallow level's depth isn't the hybrid's own, since the model takes its mass and permittivity from the study in r²SCAN."], "caution": "Some of these results are doubtful; see the notes after them.", "structure": {"cell": {"a": 4.771, "c": 9.364}, "sites": [["In", "4a", 0, 0, 0], ["Ga", "4b", 0, 0, 0.5], ["N", "8d", 0.2863, 0.25, 0.125]], "relaxed_in": "r²SCAN", "starting_structure": "a calculated one from the Alexandria database"}, "values": {"host_band_gap_eV": 1.5, "stable_charges": [1, 0], "transition_levels": [{"charges": "+1/0", "above_valence_band_eV": 1.49, "below_conduction_band_eV": 0.01, "kind": "shallow donor"}]}, "ground_state": {"method": "r²SCAN", "program": "our DFT code", "energy_above_hull_meV_per_atom": 33, "magnetic_order": "none"}, "notes_on_the_results": {"notes": ["VASP then ran HSE06 on two of the defect's structures and on the perfect cell, with the atoms held. Those are the states that were stable in r²SCAN or might become so, and the hybrid hasn't tested any other charge. The valence-band top is the perfect cell's highest level, moved by r²SCAN's step from its k-point to the true top, and the gap of 1.5 eV is HSE06's by our DFT code.", "As the Fermi level rises through the gap, the defect's charge goes from +1 to 0. (+1/0) is shallow: no deeper state of its electron was found, and a hydrogen-like model with a calculated band mass of 0.11 free-electron masses binds it by roughly 0.01 eV. No negative state was found to be stable in the gap.", "Counting from the valence-band top, the study from r²SCAN's energies, in the same gap, has (+1/0) shallow, about 0.01 eV from the conduction-band bottom by a hydrogen-like model.", "At a charge of +1, it has 4 N at 1.78 Å, where Ga had 4 N at 1.96 Å.", "In HSE06 some of the charge is in a band at a charge of 0, so that state is left out.", "At a charge of −1 the extra electrons spread widely from each of the search's usual starting structures that settled in PBEsol, whose conduction band lies too low. So four distorted starting structures were relaxed again at a k-point where that band lies 1.04 eV higher. None gave a settled structure with those electrons localised in the gap. A DX centre isn't ruled out.", "These further numbers aren't settled. A state at a charge of 0 isn't counted, since some of the charge is in a band. If it is counted, then by HSE06's own states, at +1 and 0, (+1/0) lies 0.88 eV inside the conduction band. The energy of so spread an electron depends on the cell. At its one k-point, the perfect crystal's lowest empty level lies 1.24 eV above the conduction-band bottom, and the electron gains up to 0.15 eV by exchange with itself.", "The remaining notes are on the crystal's structure and ground state.", "At its size, the gap in r²SCAN is typically 20 to 40% too narrow, by our tests, and can be under half the real one."]}, "run_times": {"this_property": ["Our DFT code, r²SCAN single point (8 atoms, 5×5×5 k-mesh): 7 s on 4 vCPUs (AMD EPYC).", "Our DFT code, HSE06 single point (8 atoms, 147 k-points): 8.5 min on 16 vCPUs (AMD EPYC).", "Our DFT code, r²SCAN single point with band energies (8 atoms, 6×6×6 k-mesh, bands at 4 k-points): 8 s on 4 vCPUs (AMD EPYC).", "Our DFT code, r²SCAN DFPT Γ-point phonons, permittivity and Born charges with their ground state (8 atoms, 400 k-points, further k-points of its own for the field's response): 30 s on 16 vCPUs (AMD EPYC).", "pydefect, finite-size charge corrections, 10 runs: 2 to 3 s each on 4 vCPUs (AMD EPYC), summing to 21 s.", "Its runs, timed or not, include those on the perfect crystal, and the semilocal search for the defect's structures."]}}